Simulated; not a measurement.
{"material": "amorphous Si₅₉B₄₁ oxynitride with 52% N", "nominal_atomic_percent": {"B": 16.91, "N": 30.55, "O": 28.2, "Si": 24.33}, "how_its_cells_were_made": "The learned potential PET-MAD-S 1.6 cooled 6 melts of about 103 atoms (starting temperature 3800 to 4300 K) at 110 to 120 K/ps, with its pressure corrected to DFT's, to 45% of their starting temperature, and then to 300 K in a few ps. VASP, in r²SCAN+rVV10 without spin, then relaxed each glass's atoms and volume at 0 K. Springs kept the hot anions from pairing. So fast a quench leaves more disorder than a real glass has, and the composition may really crystallise or unmix.", "cell": "Number 6 of 6. One cell's values scatter about the glass's.", "atoms_in_the_cell": {"B": 17, "N": 31, "O": 29, "Si": 25}, "structure": {"method": "A learned potential's quench, last relaxed in r²SCAN+rVV10 by our DFT code.", "cubic_cell_side_angstrom": 10.471, "positions_angstrom": {"B": [[7.04, 2.85, 0.64], [1.34, 3.01, 3.16], [10.12, 2.5, 4.73], [3.76, 9.57, 4.81], [5.36, 0.82, 4.4], [1.27, 9.62, 2.87], [3.9, 1.06, 6.32], [2.54, 8.24, 9.19], [8.6, 5.63, 2.78], [6.87, 8.61, 9.07], [2.3, 1.12, 2.01], [6.88, 1.47, 2.53], [1.65, 3.56, 5.7], [1.69, 5.68, 6.91], [3.56, 0.59, 10.33], [1.15, 0.81, 9.04], [6.31, 6.9, 8.34]], "N": [[3.47, 8.44, 10.28], [9.92, 6.06, 9.77], [9.6, 8.54, 8.29], [6.09, 7.59, 9.67], [2.02, 4.23, 7.06], [10.35, 2.93, 3.35], [9.84, 3.08, 0.3], [7.54, 1.83, 10.17], [7.0, 8.12, 7.7], [6.04, 5.6, 8.05], [4.93, 8.44, 1.75], [1.47, 7.34, 9.39], [0.03, 9.0, 3.25], [7.54, 9.72, 9.72], [6.1, 3.86, 0.26], [6.41, 0.37, 1.71], [10.21, 0.49, 9.77], [4.79, 10.09, 3.95], [3.2, 10.37, 5.87], [3.33, 0.43, 1.3], [1.7, 4.63, 10.19], [1.81, 2.52, 1.8], [4.91, 0.84, 9.78], [8.78, 7.02, 2.91], [5.4, 4.17, 4.66], [6.47, 1.56, 3.87], [8.99, 4.87, 1.63], [4.93, 1.57, 5.54], [7.6, 2.62, 2.0], [2.28, 3.43, 4.32], [8.92, 8.14, 5.47]], "O": [[6.06, 5.6, 2.44], [0.98, 6.94, 4.54], [4.13, 3.91, 2.28], [2.14, 8.78, 2.24], [8.12, 10.44, 6.83], [9.15, 2.13, 7.96], [4.39, 5.96, 0.53], [3.62, 1.64, 7.52], [3.7, 3.35, 9.26], [2.4, 0.46, 9.63], [5.97, 2.9, 8.22], [0.87, 9.14, 5.91], [0.71, 6.69, 1.59], [9.66, 8.64, 0.67], [1.1, 0.52, 7.67], [7.18, 9.04, 3.47], [2.67, 6.44, 6.37], [7.41, 2.67, 6.15], [9.35, 1.49, 5.16], [0.45, 6.2, 7.2], [3.33, 8.29, 4.61], [1.58, 0.48, 3.02], [6.62, 6.8, 4.69], [8.05, 4.87, 3.84], [3.38, 5.83, 3.91], [2.64, 8.86, 7.98], [8.07, 4.32, 9.24], [0.39, 3.09, 5.74], [1.3, 2.44, 9.26]], "Si": [[0.0, 7.08, 8.5], [4.84, 7.51, 0.29], [6.43, 4.3, 8.96], [5.16, 4.79, 1.35], [3.42, 9.17, 1.35], [8.4, 8.8, 7.01], [1.13, 3.13, 0.35], [0.05, 8.29, 4.84], [8.51, 1.53, 6.58], [9.3, 9.48, 9.77], [6.54, 0.47, 10.45], [5.85, 9.51, 2.69], [7.84, 7.77, 4.19], [1.01, 6.19, 0.07], [3.8, 4.26, 3.85], [1.94, 9.84, 6.91], [2.59, 6.91, 4.82], [6.47, 5.35, 4.0], [6.15, 2.69, 5.15], [9.13, 1.83, 9.58], [9.09, 4.78, 10.38], [9.16, 3.22, 2.07], [10.04, 7.84, 2.03], [2.24, 3.77, 8.7], [4.64, 2.14, 8.67]]}}, "density": {"method": "The volume that VASP's r²SCAN+rVV10 gave after the learned potential's quench.", "known_error": "It was 4% from the measured density (root mean square) in 45 oxide glasses and dense films.", "g_per_cm3": 2.58}, "thermal_conductivity": {"method": "Calculated by the harmonic theory of Allen and Feldman, in r²SCAN+rVV10 without spin, by our plane-wave PAW DFT code. That relaxed the cell's atoms again at its volume, to 0.003 eV/Å, and found its force constants by perturbation theory, at 500 eV and Γ. They were interpolated to 4×4×4 wavevectors, with the long-ranged forces of the Born charges. A mode's diffusivity sums its couplings to the others by the heat flux, and we gave that sum's delta function a Gaussian's standard deviation of 2 meV, which is four spacings of the lower half of the modes. The modes have Bose–Einstein statistics, and the structure is frozen at every temperature. Anharmonicity, the long free paths of sound waves, any electrons' heat and a film's interfaces are left out.", "known_error": "It usually reads low, and it failed its check on films. For about 55 bulk oxide glasses at room temperature, it gave a median 0.8 of the measured value, and 0.65 to 1.1 for eight in ten. About a quarter of those were measured as diffusivities, which we multiplied by our own heat capacities. For 19 oxide and nitride films the median was 0.8 too, but that range was 0.5 to 1.6, and it predicted the changes between one laboratory's films no better than assuming none. In–Zn and In–Ga–Zn oxides read 0.45 to 0.75, and no oxide of Hf or Zr could be checked. Other temperatures are nearly unchecked, and the cold values can be much lower still, as Si₃N₄'s was at 100 K.", "at_300_k_w_per_m_k": 1.06, "along_x_y_and_z_at_300_k_w_per_m_k": [1.0, 1.1, 1.08], "by_temperature_w_per_m_k": {"100 K": 0.417, "150 K": 0.644, "200 K": 0.82, "250 K": 0.955, "300 K": 1.06, "400 K": 1.21, "500 K": 1.31, "600 K": 1.37}}, "dielectric_response": {"method": "Perturbation theory in r²SCAN+rVV10 by our DFT code, on a shifted 2×2×2 mesh, with the ions' part from the harmonic modes at Γ. One soft mode can dominate that part in a cell.", "known_error": "These weren't themselves checked against measurements. In 356 oxide cells both constants were a median 2% above those of a method in VASP, whose static constant erred by about 25% against measured oxides. That one was 1.6 to 1.8 times too high for five of nine films with much La or Zr, and only 0.4 to 0.6 of the four highest measured constants, those of Nb₂O₅, SrTa₂O₆, LaLuO₃ and a bismuth borate.", "electronic_dielectric_constant": 3.11, "static_dielectric_constant": 5.7, "mean_born_charges_e": {"B": 2.12, "N": -2.13, "O": -1.81, "Si": 3.29}}, "run_times": ["r²SCAN+rVV10 relaxation, perturbation theory with a field and Allen–Feldman sums in our DFT code (102 atoms): 331 s on 16 vCPUs (AMD EPYC)."]}